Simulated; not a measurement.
{"step": "Mo(CO)2* → Mo(CO)* + CO*", "face": "tetragonal MoSi₂(112)", "about": "Part of a network of reactions for the thermal atomic layer deposition of MoSi2 on itself. The slab was cut from the crystal at rev-vdW-DF2's lattice (a = 3.215, c = 7.867 Å), and is 8.3 Å thick, with its lowest 57% of atoms held and Si outermost. In rev-vdW-DF2 it had the lowest surface energy of 19 endings of 9 low-index faces that aren't polar, each in its smallest cell, at chemical potentials midway between those of the film's equilibria with its two neighbouring solids. In rev-vdW-DF2's tests of this slab with Cl, CO and an adatom, a finer k-mesh than the energies' moved an energy of adsorption by up to 0.02 eV (1.8%), a wider cell (where the site was the same) by 0.03 eV (2.3%), and more held layers by 0.09 eV (7.4%), where the percentages are of those energies' mean size. Its outer atoms shift off their symmetric places, in patterns that lie within 0.02 eV a cell of one another. The film is taken to be this form of the crystal, though it may grow in another, or be amorphous.", "method": "Plane-wave PAW DFT in our DFT code. rev-vdW-DF2 made the structures and vibrations, from starts that learned potentials proposed, and r²SCAN+rVV10, optB88-vdW and RPBE are single points on those structures. optB88-vdW is close kin to rev-vdW-DF2, so their agreement shows little, and RPBE has no dispersion, so it binds large fragments too weakly. A star marks what is adsorbed. Each fragment is alone in its cell on a clean face, where a film that grows is crowded and rough. Energies are electronic, with no zero-point energy unless they say so. The slab is Mo24Si60, with its lowest 48 atoms held, in a cell of 1.24 nm² by 25 Å, with a dipole correction. Its k-mesh is 2×2 shifted for structures and 3×3 for energies, which are extrapolated from a Gaussian smearing of 0.2 eV. Each energy had a search for lower electronic states. rev-vdW-DF2's also tested for a magnet, and the other methods have spin only where it found one. Wavenumbers are with the slab held still, so by the reduced mass the stretch of a bond to one of its atoms is too low, by up to about half where that atom is much the lighter. Reactants and products are each at their lowest found, and apart, from runs that aren't among those timed here. Atoms count as bonded within 1.22 times the sum of their covalent radii plus 0.1 Å, and hollows of different stacking aren't told apart.", "search": "The learned potential PET-MAD began 18 scans and 40 guesses with the bonds half made, and refined the lowest, which it also tried at 24 other places. Another learned potential climbed from 32 copies of the lowest tops. DFT tried 4 of the lowest paths, and a lower one may exist. Moves between sites and conformers are taken to be faster than the step. One calculator jumped between all these structures, which is the likely cause of any warning on its trajectory's energy.", "known_errors": ["Against 15 barriers of small molecules on Ru, Rh, Ir and NiAl, derived from measurements (three are those of functionals that match molecular beams, one of them RPBE), the mean absolute error was 0.41 eV (46% of the mean size) in rev-vdW-DF2, 0.50 (55%) in r²SCAN+rVV10, 0.35 (39%) in optB88-vdW and 0.16 (18%) in RPBE. On average rev-vdW-DF2 put the 7 from the gas 0.56 eV (77%) too low, the 5 splittings on the surface 0.29 eV (31%) too low and the 3 recombinations 0.28 eV (22%) too high. In rev-vdW-DF2, 29 differences between them of over 0.2 eV (0.87 on average) were 58% off, and 86% had the right sign. So rev-vdW-DF2 missed our pass mark (0.2 eV and 25%, with differences under 50% off and 85% right in sign). RPBE met it. Trends between faces are barely tested. No measured case had a halogen, a precursor or a large ligand, or was on Mo or a silicide.", "In all 26 whole reactions that were checked against tabulated enthalpies (of metal halides, carbonyls and RuO₄), all four methods put the way from the gaseous precursor to the film too far uphill, by a mean 1.6 to 1.9 eV a molecule (47% to 57% of the mean size). Their spread doesn't show this error, and how it's shared among the steps is unknown.", "A random 162 steps were searched again on PET-MAD alone, about three times as hard and from another seed. In rev-vdW-DF2 its top was over 0.1 eV lower (about 14% of a typical barrier) in 24, and that much higher in 11. Only 10 of the lower ones were converged saddles that lead to the products, and those were at most 0.5 eV lower.", "As a test of the program alone, VASP made r²SCAN+rVV10 single points on the same structures for 1099 steps of smaller fragments without spin. Its barriers differed from our DFT code's by a mean 0.004 eV (0.6% of their mean size), and by at most 0.03."], "outcome": "The top is a saddle that was converged on DFT's forces, with a negative curvature along its mode. DFT relaxations from its two sides gave the structures before and after it. Those could stop at 0.05 eV/Å, so either may be a shelf and no true minimum.", "top_above_the_reactants_eV": {"rev-vdW-DF2": 1.56, "r²SCAN+rVV10": 1.6, "optB88-vdW": 1.56, "RPBE": 1.51, "range": "0.09 eV, 6% of their mean size (0.04 eV without RPBE)"}, "reaction_energy_eV": {"rev-vdW-DF2": 1.2, "r²SCAN+rVV10": 1.31, "optB88-vdW": 1.2, "RPBE": 1.25, "range": "0.11 eV, 9% of their mean size (0.11 eV without RPBE)", "signs": "agree"}, "rates": {"about": "By transition-state theory, at kT/h over the highest in free energy of the top and the two sides, with no tunnelling, diffusion or count of equivalent paths. Where two fragments meet, a constant is per site, and is to be multiplied by both coverages. The adsorbate's atoms vibrate harmonically on a rigid slab, with imaginary modes and those under 50 cm⁻¹ raised to that, which understates the entropy of what is loosely bound.", "°C": [200, 300, 400], "forward": {"rev-vdW-DF2_zero_point_change_to_the_top_eV": -0.03, "rev-vdW-DF2_prefactor_over_the_top_at_300_°C_per_s": "3.1e+12", "log10_rate_constant_per_s": {"rev-vdW-DF2": [-3.9, -1.0, 1.0], "r²SCAN+rVV10": [-4.3, -1.3, 0.8], "optB88-vdW": [-3.9, -1.0, 1.1], "RPBE": [-3.3, -0.5, 1.4], "range": [1.0, 0.8, 0.6], "range_without_RPBE": [0.4, 0.3, 0.3]}}, "backward": {"rev-vdW-DF2_zero_point_change_to_the_top_eV": -0.02, "rev-vdW-DF2_prefactor_over_the_top_at_300_°C_per_s": "3.7e+12", "log10_rate_constant_per_s": {"rev-vdW-DF2": [8.9, 9.5, 10.0], "r²SCAN+rVV10": [9.6, 10.1, 10.5], "optB88-vdW": [8.9, 9.6, 10.0], "RPBE": [10.0, 10.5, 10.8], "range": [1.1, 1.0, 0.8], "range_without_RPBE": [0.7, 0.6, 0.5]}}}, "in_rev-vdW-DF2": {"apart": {"Mo(CO)2*": "Mo to 2 Mo and 5 Si", "Mo(CO)*": "Mo to 2 Mo and 5 Si", "CO*": "C to 1 Mo"}, "along_the_path": {"before": {"eV_against_the_top_on_the_structures_mesh": -1.53, "parting_Mo1–C4_Å": 2.02, "bonded": "Mo to 2 Mo and 5 Si"}, "top": {"eV_against_the_top_on_the_structures_mesh": 0.0, "parting_Mo1–C4_Å": 2.86, "bonded": "Mo to 2 Mo and 5 Si; C to 1 Si"}, "after": {"eV_against_the_top_on_the_structures_mesh": -0.22, "parting_Mo1–C4_Å": 4.09, "bonded": "Mo to 2 Mo and 5 Si; C to 2 Si"}}, "at_the_top": {"bonds_to_the_slab_Å": {"Mo1–Si(s)": [2.47, 2.53, 2.56, 2.56, 2.58], "Mo1–Mo(s)": [3.19, 3.26], "C4–Si(s)": [1.84]}, "own_bonds_Å": {"Mo1–C2": 2.02, "C2–O3": 1.16, "C4–O5": 1.17}, "bader_charge_e": -0.63, "bader_charges_e": {"Mo1": 0.38, "C2": 0.73, "O3": -1.1, "C4": 0.43, "O5": -1.06}, "work_function_eV": {"clean": 4.58, "with_it": 4.87}, "d_band_centre_of_the_bonded_atoms_when_clean_eV": -0.28, "largest_move_of_a_slab_atom_Å": 0.3, "wavenumbers_cm-1": "65i 39 53 70 141 157 193 257 362 385 402 407 441 1881 1928", "structure_Å": "Mo1 0.00 0.00 0.77; C2 -1.17 -0.58 2.31; O3 -1.84 -0.94 3.18; C4 1.20 -2.32 1.93; O5 1.50 -2.32 3.05; Si(s) 0.10 0.01 -1.79; Mo(s) -0.68 2.44 -1.17; Mo(s) 2.53 -0.77 -1.14; Si(s) -1.51 -1.60 -0.48; Si(s) 1.68 1.60 -0.36; Si(s) -2.21 0.84 0.06; Si(s) 0.91 -2.31 0.11"}}, "run_times": ["a search for a fragment's poses with the learned potential PET-MAD (89 atoms): 1,011 s on 16 vCPUs (AMD EPYC).", "a search for a step's saddles with the learned potential PET-MAD (89 atoms): 1,870 s on 16 vCPUs (AMD EPYC).", "rev-vdW-DF2 search for a saddle and its ends in our DFT code, with the learned potential PET-MAD choosing the steps, 2 runs (89 atoms): 518 to 1,951 s each on 16 vCPUs (AMD EPYC).", "rev-vdW-DF2 relaxation of a slab in our DFT code (84 atoms): 23 s on 16 vCPUs (AMD EPYC).", "rev-vdW-DF2 single point on a slab in our DFT code, with a search for lower electronic states, 3 runs (84 to 89 atoms): 16 to 313 s each on 16 vCPUs (AMD EPYC).", "r²SCAN+rVV10 single point on a slab in our DFT code, with a search for lower electronic states, 2 runs (84 to 89 atoms): 92 to 159 s each on 16 vCPUs (AMD EPYC).", "optB88-vdW single point on a slab in our DFT code, with a search for lower electronic states, 2 runs (84 to 89 atoms): 29 to 58 s each on 16 vCPUs (AMD EPYC).", "RPBE single point on a slab in our DFT code, with a search for lower electronic states, 2 runs (84 to 89 atoms): 41 to 46 s each on 16 vCPUs (AMD EPYC).", "searches for saddles and their ends with a learned potential, and not DFT (89 atoms): 68 s on one shared H100.", "rev-vdW-DF2 force constants of an adsorbate by finite differences in our DFT code (89 atoms): 473 s on 16 vCPUs (AMD EPYC)."]}